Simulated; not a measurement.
{"formula": "C16H12O5S", "space_group": "P-1", "property": "orbital make-up of the electronic states", "method": {"name": "r²SCAN+rVV10, with Löwdin's projections of the states", "program": "our DFT code", "known_error": "In our tests on 61 crystals, our DFT code and VASP agreed within 0.05 eV on a centre and 1 point on a share nine times in ten, but another choice of orbitals often changes a share by 10 to 60% of itself, and typically moves a centre by 0.1 eV, or by 0.3 for an early metal's d and 0.7 for a metal's p."}, "notes": ["Our DFT code projects the states on free atoms' orbitals, made orthogonal by Löwdin's method, and our own script averages over energy, so counts and shares are approximate.", "A shell's centre is the mean energy of the middle 80% of its filled states, over all its element's atoms, and its marks are the means around their 10% and 90% points. Its count includes its share of the bonds, so a formally empty shell has one too.", "Energies are from the valence-band top, and states are counted down to −12 eV. A shell may have gaps between its marks, so its centre is a mean and needn't be a level. Weight in a distant band can pull a mark far out, and the centre too.", "The shares of the highest filled and the lowest empty state are means over any states that are degenerate with them. Those within 0.3 eV can differ, since a flatter band nearby can outweigh that state.", "The rest of the states lies in shells that aren't named, such as most elements' outer s, or in no orbital, as between the atoms.", "The remaining notes are on the crystal's structure and ground state.", "In a crystal of molecules, the gap in r²SCAN+rVV10 was typically 35 to 45% narrower than by G₀W₀ in our tests."], "caution": "Some of these results are doubtful; see the notes after them.", "structure": {"cell": {"a": 7.303, "b": 8.649, "c": 11.125, "alpha": 88.65, "beta": 72.21, "gamma": 80.06}, "sites": [["C", "2i", 0.025, 0.1551, 0.3681], ["C", "2i", 0.0472, 0.0203, 0.8145], ["C", "2i", 0.1277, 0.0361, 0.1568], ["C", "2i", 0.1479, 0.9041, 0.604], ["C", "2i", 0.15, 0.5909, 0.3121], ["C", "2i", 0.1605, 0.1253, 0.2486], ["C", "2i", 0.1852, 0.9892, 0.6958], ["C", "2i", 0.2123, 0.5233, 0.1824], ["C", "2i", 0.215, 0.5881, 0.8652], ["C", "2i", 0.2334, 0.5322, 0.9802], ["C", "2i", 0.307, 0.3785, 0.1302], ["C", "2i", 0.2967, 0.478, 0.7677], ["C", "2i", 0.3235, 0.3808, 0.9981], ["C", "2i", 0.3919, 0.3274, 0.7829], ["C", "2i", 0.3847, 0.343, 0.5848], ["C", "2i", 0.4086, 0.2723, 0.8963], ["H", "2i", 0.0164, 0.5508, 0.3687], ["H", "2i", 0.0561, 0.2232, 0.4377], ["H", "2i", 0.0765, 0.0889, 0.8847], ["H", "2i", 0.1476, 0.7067, 0.8534], ["H", "2i", 0.1222, 0.7188, 0.31], ["H", "2i", 0.2617, 0.5528, 0.3578], ["H", "2i", 0.2365, 0.0115, 0.0649], ["H", "2i", 0.2533, 0.883, 0.5107], ["H", "2i", 0.3228, 0.0306, 0.6758], ["H", "2i", 0.2629, 0.2903, 0.5761], ["H", "2i", 0.4825, 0.1553, 0.9057], ["H", "2i", 0.5079, 0.6494, 0.5065], ["O", "2i", 0.1674, 0.6178, 0.092], ["O", "2i", 0.3105, 0.4972, 0.6429], ["O", "2i", 0.3951, 0.2626, 0.3268], ["O", "2i", 0.4738, 0.2516, 0.667], ["O", "2i", 0.4711, 0.8888, 0.8789], ["S", "2i", 0.3711, 0.214, 0.21]], "relaxed_in": "r²SCAN+rVV10", "starting_structure": "a measured one from the Crystallography Open Database"}, "values": {"filled_shells": {"C 2p": {"electrons_per_atom": 2.7, "centre_eV": -5.63, "lower_mark_eV": -10.0, "upper_mark_eV": -1.7}, "H 1s": {"electrons_per_atom": 0.7, "centre_eV": -6.32, "lower_mark_eV": -9.9, "upper_mark_eV": -3.7}, "O 2p": {"electrons_per_atom": 4.4, "centre_eV": -5.05, "lower_mark_eV": -9.0, "upper_mark_eV": -2.5}, "S 3p": {"electrons_per_atom": 1.6, "centre_eV": -8.05, "lower_mark_eV": -11.1, "upper_mark_eV": -5.5}}, "shares_within_0.3_eV_of_the_valence_band_top_percent": {"C 2p": 66, "O 2p": 28, "H 1s": 5, "the rest": 1}, "shares_within_0.3_eV_of_the_conduction_band_bottom_percent": {"C 2p": 78, "O 2p": 6, "S 3p": 5, "H 1s": 2, "the rest": 9}, "shares_of_the_highest_filled_state_percent": {"C 2p": 65, "O 2p": 28, "H 1s": 5, "the rest": 1}, "shares_of_the_lowest_empty_state_percent": {"C 2p": 79, "O 2p": 5, "S 3p": 5, "H 1s": 3, "the rest": 8}}, "ground_state": {"method": "r²SCAN+rVV10", "program": "our DFT code", "energy_above_hull_meV_per_atom": 279, "magnetic_order": "none"}, "notes_on_the_results": {"notes": ["What a shell has below the lowest energy that is counted, as in the 2s bands of N, O and F, is left out, so its count can be short. That limit may run through a band here, so the marks and centres of C 2p and S 3p may depend on it."]}, "run_times": {"this_property": ["Our DFT code, r²SCAN+rVV10 single point with density of states (68 atoms, 36 k-points, 336-point k-mesh for the density of states): 2.8 min on 16 vCPUs (AMD EPYC)."]}}